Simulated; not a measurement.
{"formula": "Pd3In", "space_group": "I4/mmm", "property": "shifts of the vibrations at Γ with pressure", "method": {"name": "harmonic modes at Γ, from force constants by perturbation theory in r²SCAN, in cells with 2% less and more volume, with the shape and atoms relaxed", "program": "The DFT code, with our own scripts for the modes and their slopes", "known_error": "In our only test on a metal, Sb, the slope was nearly twice the measured one, while in 14 insulators without moments, half of 62 measured slopes, all under 10 cm⁻¹ per GPa, were met within 0.4."}, "notes": ["A Grüneisen parameter is −d ln ν/d ln V, and a slope is that times the frequency over the bulk modulus, both at zero pressure and 0 K.", "In our tests, two codes' Grüneisen parameters differed by up to 0.15 for lines above 170 cm⁻¹, and mostly by up to 0.4 for those from 90 to 150, and none under 90 was compared. For a line near 90 cm⁻¹ that pressure softens fast, they were −5.9 and −4.4.", "In our tests on 20 non-magnetic metals in r²SCAN, 1.5 times the k-points along each axis changed the highest line's Grüneisen parameter by 3% or less in 18, and by 10 and 14% in the other two.", "The k-points can move a metal's low modes far: in our tests a denser mesh raised one by half in one metal, and made a large imaginary one real in another."], "caution": "Some of these results are doubtful; see the notes after them.", "values": {"highest_mode_slope_cm-1_per_GPa": 3.2, "highest_mode_gruneisen_parameter": 2.59, "least_gruneisen_parameter_of_modes_from_50_cm-1": 2.4, "modes": [{"frequency_cm-1": 132, "symmetry": "B1g", "allowed_in": "Raman", "gruneisen_parameter": 2.7, "slope_cm-1_per_GPa": 2.2, "kinetic_energy_and_motion": "Pd 100%"}, {"frequency_cm-1": 138, "symmetry": "A2u", "allowed_in": "infrared", "gruneisen_parameter": 2.4, "slope_cm-1_per_GPa": 2.0, "kinetic_energy_and_motion": "In 53%, Pd 47%"}, {"frequency_cm-1": 145, "symmetry": "Eu", "allowed_in": "infrared", "gruneisen_parameter": 2.6, "slope_cm-1_per_GPa": 2.3, "kinetic_energy_and_motion": "In 71%, Pd 29%"}, {"frequency_cm-1": 152, "symmetry": "Eu", "allowed_in": "infrared", "gruneisen_parameter": 2.6, "slope_cm-1_per_GPa": 2.5, "kinetic_energy_and_motion": "Pd 97%"}, {"frequency_cm-1": 157, "symmetry": "Eg", "allowed_in": "Raman", "gruneisen_parameter": 2.8, "slope_cm-1_per_GPa": 2.7, "kinetic_energy_and_motion": "Pd 100%"}, {"frequency_cm-1": 199, "symmetry": "A2u", "allowed_in": "infrared", "gruneisen_parameter": 2.59, "slope_cm-1_per_GPa": 3.2, "kinetic_energy_and_motion": "Pd 79%, In 21%"}], "bulk_modulus_GPa": 160, "percent_change_of_axes_for_1_percent_of_volume": {"a": 0.36, "c": 0.27}}, "structure": {"cell": {"a": 4.122, "c": 7.527}, "sites": [["Pd", "2a", 0, 0, 0], ["Pd", "4d", 0, 0.5, 0.25], ["In", "2b", 0, 0, 0.5]], "relaxed_in": "r²SCAN", "starting_structure": "a calculated one from the Materials Project"}, "ground_state": {"method": "r²SCAN", "program": "dft", "energy_above_hull_meV_per_atom": 6, "magnetic_order": "none"}, "notes_on_the_results": {"notes": ["If it's really a metal, free electrons largely hide the infrared lines.", "A separate calculation of its harmonic spectrum, by frozen waves, found no imaginary mode at its own wavevectors.", "The remaining notes are on the crystal's structure and ground state.", "The crystal lies 6 meV per atom above another structure of this formula, one from the Materials Project in space group I4/mmm too but with its atoms arranged differently."]}, "run_times": {"this_property": ["r²SCAN relaxation in a fixed cell, 7 runs (4 atoms, 3,456 k-points, 1 step): 10 to 32 s each on 16 vCPUs (Intel Xeon), summing to 1.8 min.", "r²SCAN DFPT Γ-point phonons with their ground state, 3 runs (4 atoms, 3,456 k-points): 5.2 to 7.5 min each on 16 vCPUs (Intel Xeon), summing to 20 min.", "Together these used 5.8 vCPU-hours."]}}